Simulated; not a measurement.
{"formula": "Au2AgIn", "space_group": "I4/mmm", "property": "relaxed structure and formation energy", "method": {"name": "r²SCAN", "program": "dft", "known_error": "On alloys and other crystals with few anions or none in our tests, it missed measured formation enthalpies by 0.05 eV per atom and volumes by 1.5% on average. Its competing phases and elements may have used any of our builds. Put on one zero, their energies agreed within 0.13 meV per atom in nine of ten, but about one magnetic run in fifty ended in another state."}, "notes": ["The values with spin–orbit coupling rest on a further run, with no atom moved. All the others leave it out.", "The hull is built from a list of measured and predicted phases of these elements, in the same method. Most of those were relaxed by a learned potential and then loosely by DFT, which in a few left the potential's cell as it was.", "In our tests the cohesive energies of 22 transition metals missed by 0.4 eV per atom on average, and a compound carries its elements' errors in proportion.", "The states at the Fermi level are averaged over about 0.1 eV.", "The formation energy is relative to fcc Au, fcc Ag and tetragonal In."], "values": {"formation_energy_eV_per_atom": -0.146, "energy_above_hull_meV_per_atom": 33, "cohesive_energy_eV_per_atom": 3.17, "band_gap_eV": 0.0, "states_at_fermi_level_per_eV_per_atom": 0.27, "unenhanced_sommerfeld_coefficient_mJ_per_K2_per_mol_of_atoms": 0.63, "density_g_per_cm3": 13.9, "volume_Å3_per_atom": 18.42, "magnetic_order": "none", "formation_energy_with_spin_orbit_eV_per_atom": -0.143, "band_gap_with_spin_orbit_eV": 0.0, "states_at_fermi_level_with_spin_orbit_per_eV_per_atom": 0.27, "dimensions_of_bonding": 3, "is_polar": false, "nearest_neighbours_Å": {"Au–Ag": 2.91, "Au–In": 2.91}, "neighbours": {"Au": "4 Ag at 2.91 Å, 4 In at 2.91 Å and 4 Au at 3.12 Å [cuboctahedron]", "Ag": "8 Au at 2.91 Å and 4 In at 3.12 Å [cuboctahedron]", "In": "8 Au at 2.91 Å and 4 Ag at 3.12 Å [cuboctahedron]"}, "lowest_mixture_of_other_formulas": [{"formula": "AgAu", "space_group": "P4/mmm", "share_of_atoms": 0.5, "formation_energy_eV_per_atom": -0.079, "structure_is_by_analogy": true}, {"formula": "AuIn", "space_group": "Cmcm", "share_of_atoms": 0.5, "formation_energy_eV_per_atom": -0.28, "structure_is_from": "our own calculations"}], "energy_above_that_mixture_meV_per_atom": 33}, "structure": {"cell": {"a": 4.417, "c": 7.552}, "sites": [["Au", "4d", 0, 0.5, 0.25], ["Ag", "2a", 0, 0, 0], ["In", "2b", 0, 0, 0.5]], "relaxed_in": "r²SCAN", "before_relaxation": {"source": "a calculated one from the Alexandria database", "space_group": "I4/mmm", "cell": {"a": 4.201, "c": 8.583}, "sites": [["Au", "4d", 0, 0.5, 0.25], ["Ag", "2a", 0, 0, 0], ["In", "2b", 0, 0, 0.5]]}}, "notes_on_the_results": {"notes": ["DFT reaches this structure both by itself and after a learned potential has taken the relaxation's first steps. No distortion of lower symmetry was looked for, except any that an order of spins or orbitals brings, so the crystal may be unstable against one.", "Another structure of this formula, one from Alexandria in space group Pmmn, lies 9 meV per atom below the crystal. That structure has a formation energy of −0.155 eV per atom and 18.4 Å³ per atom, and is listed with 8 atoms in its primitive cell. On its own mesh of k-points, that structure's gap is zero in r²SCAN.", "No lower state came from starting with parallel spins."]}, "run_times": {"relaxation_and_ground_state": ["The learned potential PET-MAD, first guess at the structure, which DFT may not use (4 atoms): 20 s on 4 vCPUs (AMD EPYC).", "r²SCAN single point, 5 runs (4 atoms): from 5 s (5×5×5 k-mesh, spin-polarised) to 9 s (432 k-points, spin-polarised, light settings) on 4 vCPUs (AMD EPYC), summing to 32 s.", "r²SCAN relaxation, 3 runs (4 atoms): from 5 s (200 k-points, 2 steps) to 15 s (8×8×8 k-mesh, 11 steps) on 4 vCPUs (AMD EPYC), summing to 29 s.", "r²SCAN relaxation (4 atoms, 15×15×15 k-mesh, 5 steps): 10 s on 16 vCPUs (AMD EPYC).", "r²SCAN single point with band energies (4 atoms, 600 k-points, bands at 307 k-points): 12 s on 4 vCPUs (AMD EPYC).", "r²SCAN single point with density of states (4 atoms, 2,025 k-points): 16 s on 4 vCPUs (AMD EPYC).", "r²SCAN+SOC single point with density of states (4 atoms, 2,025 k-points): 10 s on 16 vCPUs (AMD EPYC).", "Together these used 13 vCPU-minutes."]}}